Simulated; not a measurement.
{"formula": "YAgIn6", "space_group": "Cmmm", "property": "optical response and colour of a metal", "method": {"name": "r²SCAN", "program": "dft", "known_error": "In our tests on 21 metals, its reflectance near 633 nm missed the measured one by 4 percentage points in the median, but by 19 to 28 in copper, TiN and AuAl₂, and in an earlier test by 38 in VN."}, "notes": ["The spectrum is that of independent particles, without local fields or spin–orbit coupling. The free electrons' damping isn't calculated, but taken as 0.1 eV. The transitions between bands are smeared by 0.1 eV, and their lifetimes, which would smooth peaks and dips, are left out.", "A reflectance is a flat surface's at normal incidence, and the colour is that of its mirror reflection in daylight. They and ε are means over polarisations. The film is free-standing and has that mean ε, and the sunlight is AM1.5G. The sphere is far smaller than the wavelength, and a value for a range is a mean over photon energy.", "The lowest plasmon is taken as the first energy at which ε₁ rises through zero with an ε₂ under 2, or under 5 if that zero is sharp. The strongest peak of energy loss can lie far higher. Over 8 eV ε₁ often grazes zero, so the plasmon can be many eV wide, and another zero could have counted. Its energy hasn't been tested against measurement."], "values": {"unscreened_plasma_energy_of_free_electrons_eV": 5.56, "least_unscreened_plasma_energy_over_polarisations_eV": 5.07, "polarisation_of_plasmon_and_onset": "along c", "lowest_plasmon_eV": 11.39, "interband_onset_eV": null, "reflectance_percent": {"450 nm": 75, "550 nm": 77, "633 nm": 78, "650 nm": 79}, "permittivity_at_633_nm": {"ε1": -26, "ε2": 24}, "interband_ε2": {"0.5 eV": 129, "0.75 eV": 99, "1 eV": 66, "1.25 eV": 48, "1.5 eV": 45, "2 eV": 23, "3 eV": 9.8, "5 eV": 3.3}, "plasmonic_quality_−ε1/ε2_at_633_nm": 1.1, "colour_CIELAB": {"L*": 90, "a*": 0, "b*": 2, "C*": 2}, "sunlight_absorbed_by_an_opaque_piece_percent": 22, "daylight_through_a_10_nm_film_percent": 16, "width_of_hyperbolic_range_eV": 0.0, "absorption_of_a_small_sphere_in_water_um2_per_um3": {"400 to 700 nm": 9.9, "700 to 1350 nm": 2.2}, "mean_interband_ε2_from_800_to_2500_nm": 73}, "structure": {"cell": {"a": 7.486, "b": 10.846, "c": 4.848}, "sites": [["Y", "2a", 0, 0, 0], ["Ag", "2b", 0.5, 0, 0], ["In", "4e", 0.25, 0.25, 0], ["In", "4h", 0.2993, 0, 0.5], ["In", "4j", 0, 0.2079, 0.5]], "relaxed_in": "r²SCAN", "starting_structure": "a calculated one from the Alexandria database"}, "ground_state": {"method": "r²SCAN", "program": "dft", "energy_above_hull_meV_per_atom": 89, "magnetic_order": "none"}, "notes_on_the_results": {"notes": ["The free electrons' plasma energy is 5.56 eV (5.1 along a, 5.8 along b and 5.8 along c). The plasmon is given for light polarised along c, where the crystal conducts best. With the transitions between bands, the lowest plasmon lies at 11.39 eV, where that polarisation's ε₁ rises through zero and ε₂, with the free electrons' part, is 0.34.", "For light polarised along c, the ε₂ of the transitions between bands is already over 1 at 0.3 eV, the lowest energy that is looked at, so no onset is given. A clear window, in which it stays under 1 just above the plasmon, is looked for only where the plasmon lies under 5 eV.", "At 633 nm, depending on the polarisation, it reflects 80% along a, 81% along b and 75% along c, a contrast of 6 points.", "The absorption of a small sphere of it in water has no strong, clear peak between 0.5 and 5 eV, but rises to 108 μm² per μm³ by 5 eV. The sphere's plasmon needs ε₁ near −3.5 and a small ε₂."]}, "run_times": {"this_property": ["r²SCAN single point with independent-particle optics (8 atoms, 288 k-points, 72-point k-mesh for the optics, 116 bands, k·p interpolation between the k-points): 65 s on 4 vCPUs (AMD EPYC)."]}}